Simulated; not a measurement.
{"formula": "Rb2CdAsH", "space_group": "P2_1/m", "property": "effective masses", "method": {"name": "r²SCAN+rVV10 without spin–orbit coupling or phonons, as the bare bands' conductivity masses, averaged over each edge's carriers at 300 K", "program": "The DFT code and BoltzTraP2 26.3.1", "known_error": "In our tests against HSE06 with spin–orbit coupling, r²SCAN's mean masses were 8% off for the electrons of 12 semiconductors and 13% off for the holes of nine, which were mostly too light."}, "notes": ["A carrier's mass is the harmonic mean over directions.", "The distance to the next band is the least at one k-point, among the states within 0.1 eV of the edge.", "Coordinates of k are in the reciprocal axes of the conventional cell.", "The remaining notes are on the crystal's structure and ground state.", "The gap in r²SCAN+rVV10 is typically 20 to 30% too narrow, by our tests."], "caution": "Some of these results are doubtful; see the notes after them.", "structure": {"cell": {"a": 7.371, "b": 4.47, "c": 9.583, "beta": 108.73}, "sites": [["Rb", "2e", 0.1702, 0.25, 0.4003], ["Rb", "2e", 0.2248, 0.25, 0.9536], ["Cd", "2e", 0.543, 0.25, 0.7434], ["As", "2e", 0.6484, 0.25, 0.2935], ["H", "2e", 0.8121, 0.25, 0.8233]], "relaxed_in": "r²SCAN+rVV10", "starting_structure": "a calculated one from the Alexandria database"}, "values": {"electron_mass_mₑ": 0.36, "electron_masses_by_direction_mₑ": {"along b": 0.22, "normal to the bc plane": 0.49, "along c": 0.58}, "electron_density_of_states_mass_mₑ": 0.59, "effective_density_of_conduction_states_at_300_K_per_cm3": 1.1e+19, "conduction_bottom_at": "near k = (0.33, 0, −0.3)", "distance_to_the_next_conduction_band_eV": 0.34, "hole_mass_mₑ": 2.3, "hole_masses_by_direction_mₑ": {"along b": 1.0, "along c": 3.7, "normal to the bc plane": 27}, "hole_density_of_states_mass_mₑ": 6.5, "effective_density_of_valence_states_at_300_K_per_cm3": 4.1e+20, "valence_top_at": "near k = (0.44, 0.39, 0)", "distance_to_the_next_valence_band_eV": 0.0}, "ground_state": {"method": "r²SCAN+rVV10", "program": "dft", "energy_above_hull_meV_per_atom": 31, "magnetic_order": "none"}, "notes_on_the_results": {"notes": ["A check of the slopes at some points suggests that the interpolation makes the holes about 13% too heavy."]}, "run_times": {"this_property": ["r²SCAN+rVV10 single point with band energies, 6 runs (10 atoms, 36 k-points): from 9 s (bands at 274 k-points) to 24 s (bands at 320 k-points) on 16 vCPUs (Intel Xeon), summing to 91 s.", "r²SCAN+rVV10 single point with band energies (10 atoms, 36 k-points, bands at 2 k-points): 9 s on 4 vCPUs (Intel Xeon).", "BoltzTraP2, band interpolation and Boltzmann transport (10 atoms, 5 bands, 739 irreducible k-points): 28 s on 4 vCPUs (AMD EPYC).", "Together these used 27 vCPU-minutes."]}}